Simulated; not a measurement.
{"series": "Selective deposition: a molecule's loss from a layer of OctPO₃H₂ [octylphosphonic acid] on bare W(110), by each co-reactant", "what_changes": "the co-reactant", "about": "These values are gathered from the members' own records, and the series may have further members that aren't given here. A pair of members is compared in the methods that have both. The methods disagree on it if two put it in opposite orders, each by more than any stated margin, and it's otherwise too close to tell if one is within that margin. Signs are counted likewise. A percentage is null where the mean size is within the margin. Agreement between methods doesn't show that they're right.", "quantities": [{"quantity": "the energy of the fastest reaction's top, from the reactants, in eV", "methods_and_checks": ["Each member is the first loss from one small, full layer, of a molecule from its better-held half (or of the nearest pairs, for a disulfide). A molecule's going back as it came is left out of the losses by heat. Which sorts were searched depends on what lies near those molecules, such as a proton of the face's, so a difference between members may be their packings' doing. A lower path, or another reaction altogether, may exist. Plane-wave PAW DFT on slabs in the DFT code. Learned potentials proposed the structures, r²SCAN+rVV10 converged them, and any other method is a single point on those. Energies have no zero-point terms. The fastest of the searched reactions is taken for each member, by transition-state theory at 250 °C and 10 Pa, so its sort can change along the series. No rate can exceed the gas's collisions with a site. A star marks what is bound to the surface, and an amorphous face is one small patch, whose sites may not be typical. A product can fall back until its by-product leaves, or until a further step uses it up, which is assumed to take a second. An H atom that splits off an arriving molecule on a metal is assumed not to return. This method's transition states missed our check against measurements: r²SCAN+rVV10 put 18 of 19, mostly of small molecules on silicon and metals, lower against the gas than experiments do, and was off by 0.38 eV on average (76% of their mean size, or 3.7 decades in a rate at 250 °C), and rev-vdW-DF2 by 0.30 eV (59%). A second check judged r²SCAN+rVV10's mean errors by pass marks that we fixed beforehand. Its measurements are mostly of small molecules, and its desorptions mostly of weakly bound ones, near 200 K. The 55 free-energy barriers to desorption from metals were 22% off, mostly too high, which passes, but is no better than guessing one value for all (rev-vdW-DF2 was 30% off, mostly too low, and misses). Without Au and Ag r²SCAN+rVV10's error is 32%, which would miss. The 31 on bare oxides and graphite were 18% off, which passes (rev-vdW-DF2 was 29% off, and misses). The 20 prefactors of desorption were 1.5 decades off, mostly too high, which only just passes, but is no better than guessing one value for all. The 16 free-energy barriers to a first reaction on metals were 26% off, mostly too low, which misses (rev-vdW-DF2 was 26% off, mostly too low, and misses). The 14 free-energy barriers to a layer's decomposition on metals were 51% off, mostly too high, which misses, and is no better than guessing one value for all (rev-vdW-DF2 was 50% off, and misses). The worst was four times too high, in a perfect layer that left its fragments no free site, and 3 more layers gave no value. The 10 chances that a precursor reacts at a collision were 4.2 decades off, too high in 8, which misses, and is no better than guessing one value for all (rev-vdW-DF2 was 4.0 decades off, too high in 8, and misses). About half of those references are our estimates from the dose that saturates a face, whereas the calculation is for its best site. The 12 chances that H₂ or CH₄ reacts at a collision with a metal were 1.6 decades off, too high in 12, which passes (rev-vdW-DF2 was 1.0 decades off, too high in 10, and passes). The 43 full layers' densities were 27% off, which misses. On metals the outcome was right for 42 of 43 molecules that react on heating, and 18 of 27 that leave whole, which misses. Another 5 of its slowest cases hadn't ended. No rate was checked for a precursor of Mo, Ru or Hf, on a native oxide, or for any precursor on a layer. These are calculated steps on ideal slabs, and no forecast of whether or where a film grows, even where the methods agree. A rule that we built on such steps called 22 of 50 published cases of selective deposition rightly (44%), where always saying “no selectivity” gets 25."], "members": [{"member": "H₂ [hydrogen]", "note": "C₈H₁₈O₃P* + H₂ → OctPO₃H₂ + H*. In r²SCAN+rVV10 its products lie 2.00 eV above that top, which can matter more to its rate. Its cell is the wider one. The layer is crowded, in that its weakest molecule gains 0.8 eV less than a lone one in r²SCAN+rVV10. Any one molecule's loss can relieve that, so a fast loss may only thin the layer. ", "r²SCAN+rVV10": 0.89, "rev-vdW-DF2": 0.97, "optB88-vdW": 1.03}]}, {"quantity": "the fastest reaction's barrier from the bound molecule, in eV", "methods_and_checks": ["Each member is the first loss from one small, full layer, of a molecule from its better-held half (or of the nearest pairs, for a disulfide). A molecule's going back as it came is left out of the losses by heat. Which sorts were searched depends on what lies near those molecules, such as a proton of the face's, so a difference between members may be their packings' doing. A lower path, or another reaction altogether, may exist. Plane-wave PAW DFT on slabs in the DFT code. Learned potentials proposed the structures, r²SCAN+rVV10 converged them, and any other method is a single point on those. Energies have no zero-point terms. The fastest of the searched reactions is taken for each member, by transition-state theory at 250 °C and 10 Pa, so its sort can change along the series. No rate can exceed the gas's collisions with a site. A star marks what is bound to the surface, and an amorphous face is one small patch, whose sites may not be typical. A product can fall back until its by-product leaves, or until a further step uses it up, which is assumed to take a second. An H atom that splits off an arriving molecule on a metal is assumed not to return. This method's transition states missed our check against measurements: r²SCAN+rVV10 put 18 of 19, mostly of small molecules on silicon and metals, lower against the gas than experiments do, and was off by 0.38 eV on average (76% of their mean size, or 3.7 decades in a rate at 250 °C), and rev-vdW-DF2 by 0.30 eV (59%). A second check judged r²SCAN+rVV10's mean errors by pass marks that we fixed beforehand. Its measurements are mostly of small molecules, and its desorptions mostly of weakly bound ones, near 200 K. The 55 free-energy barriers to desorption from metals were 22% off, mostly too high, which passes, but is no better than guessing one value for all (rev-vdW-DF2 was 30% off, mostly too low, and misses). Without Au and Ag r²SCAN+rVV10's error is 32%, which would miss. The 31 on bare oxides and graphite were 18% off, which passes (rev-vdW-DF2 was 29% off, and misses). The 20 prefactors of desorption were 1.5 decades off, mostly too high, which only just passes, but is no better than guessing one value for all. The 16 free-energy barriers to a first reaction on metals were 26% off, mostly too low, which misses (rev-vdW-DF2 was 26% off, mostly too low, and misses). The 14 free-energy barriers to a layer's decomposition on metals were 51% off, mostly too high, which misses, and is no better than guessing one value for all (rev-vdW-DF2 was 50% off, and misses). The worst was four times too high, in a perfect layer that left its fragments no free site, and 3 more layers gave no value. The 10 chances that a precursor reacts at a collision were 4.2 decades off, too high in 8, which misses, and is no better than guessing one value for all (rev-vdW-DF2 was 4.0 decades off, too high in 8, and misses). About half of those references are our estimates from the dose that saturates a face, whereas the calculation is for its best site. The 12 chances that H₂ or CH₄ reacts at a collision with a metal were 1.6 decades off, too high in 12, which passes (rev-vdW-DF2 was 1.0 decades off, too high in 10, and passes). The 43 full layers' densities were 27% off, which misses. On metals the outcome was right for 42 of 43 molecules that react on heating, and 18 of 27 that leave whole, which misses. Another 5 of its slowest cases hadn't ended. No rate was checked for a precursor of Mo, Ru or Hf, on a native oxide, or for any precursor on a layer. These are calculated steps on ideal slabs, and no forecast of whether or where a film grows, even where the methods agree. A rule that we built on such steps called 22 of 50 published cases of selective deposition rightly (44%), where always saying “no selectivity” gets 25."], "members": [{"member": "H₂ [hydrogen]", "note": "C₈H₁₈O₃P* + H₂ → OctPO₃H₂ + H*. In r²SCAN+rVV10 its products lie 2.00 eV above that top, which can matter more to its rate. Its cell is the wider one. The layer is crowded, in that its weakest molecule gains 0.8 eV less than a lone one in r²SCAN+rVV10. Any one molecule's loss can relieve that, so a fast loss may only thin the layer. ", "r²SCAN+rVV10": 1.14, "rev-vdW-DF2": 1.07, "optB88-vdW": 1.05}]}, {"quantity": "the fastest reaction's effective free-energy barrier G at 250 °C and 10 Pa, in eV, such that its rate for a site is (kT/h) exp(−G/kT)", "methods_and_checks": ["Each member is the first loss from one small, full layer, of a molecule from its better-held half (or of the nearest pairs, for a disulfide). A molecule's going back as it came is left out of the losses by heat. Which sorts were searched depends on what lies near those molecules, such as a proton of the face's, so a difference between members may be their packings' doing. A lower path, or another reaction altogether, may exist. Plane-wave PAW DFT on slabs in the DFT code. Learned potentials proposed the structures, r²SCAN+rVV10 converged them, and any other method is a single point on those. Energies have no zero-point terms. The fastest of the searched reactions is taken for each member, by transition-state theory at 250 °C and 10 Pa, so its sort can change along the series. No rate can exceed the gas's collisions with a site. A star marks what is bound to the surface, and an amorphous face is one small patch, whose sites may not be typical. A product can fall back until its by-product leaves, or until a further step uses it up, which is assumed to take a second. An H atom that splits off an arriving molecule on a metal is assumed not to return. This method's transition states missed our check against measurements: r²SCAN+rVV10 put 18 of 19, mostly of small molecules on silicon and metals, lower against the gas than experiments do, and was off by 0.38 eV on average (76% of their mean size, or 3.7 decades in a rate at 250 °C), and rev-vdW-DF2 by 0.30 eV (59%). A second check judged r²SCAN+rVV10's mean errors by pass marks that we fixed beforehand. Its measurements are mostly of small molecules, and its desorptions mostly of weakly bound ones, near 200 K. The 55 free-energy barriers to desorption from metals were 22% off, mostly too high, which passes, but is no better than guessing one value for all (rev-vdW-DF2 was 30% off, mostly too low, and misses). Without Au and Ag r²SCAN+rVV10's error is 32%, which would miss. The 31 on bare oxides and graphite were 18% off, which passes (rev-vdW-DF2 was 29% off, and misses). The 20 prefactors of desorption were 1.5 decades off, mostly too high, which only just passes, but is no better than guessing one value for all. The 16 free-energy barriers to a first reaction on metals were 26% off, mostly too low, which misses (rev-vdW-DF2 was 26% off, mostly too low, and misses). The 14 free-energy barriers to a layer's decomposition on metals were 51% off, mostly too high, which misses, and is no better than guessing one value for all (rev-vdW-DF2 was 50% off, and misses). The worst was four times too high, in a perfect layer that left its fragments no free site, and 3 more layers gave no value. The 10 chances that a precursor reacts at a collision were 4.2 decades off, too high in 8, which misses, and is no better than guessing one value for all (rev-vdW-DF2 was 4.0 decades off, too high in 8, and misses). About half of those references are our estimates from the dose that saturates a face, whereas the calculation is for its best site. The 12 chances that H₂ or CH₄ reacts at a collision with a metal were 1.6 decades off, too high in 12, which passes (rev-vdW-DF2 was 1.0 decades off, too high in 10, and passes). The 43 full layers' densities were 27% off, which misses. On metals the outcome was right for 42 of 43 molecules that react on heating, and 18 of 27 that leave whole, which misses. Another 5 of its slowest cases hadn't ended. No rate was checked for a precursor of Mo, Ru or Hf, on a native oxide, or for any precursor on a layer. These are calculated steps on ideal slabs, and no forecast of whether or where a film grows, even where the methods agree. A rule that we built on such steps called 22 of 50 published cases of selective deposition rightly (44%), where always saying “no selectivity” gets 25."], "members": [{"member": "H₂ [hydrogen]", "note": "C₈H₁₈O₃P* + H₂ → OctPO₃H₂ + H*. In r²SCAN+rVV10 its products lie 2.00 eV above that top, which can matter more to its rate. In r²SCAN+rVV10 that rate is 10^-14.8 s⁻¹. Its cell is the wider one. The layer is crowded, in that its weakest molecule gains 0.8 eV less than a lone one in r²SCAN+rVV10. Any one molecule's loss can relieve that, so a fast loss may only thin the layer. ", "r²SCAN+rVV10": 2.89, "rev-vdW-DF2": 2.56, "optB88-vdW": 3.17}]}]}